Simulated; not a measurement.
{"formula": "EuCu3Se3", "space_group": "R-3", "property": "relaxed structure and formation energy", "method": {"name": "r²SCAN", "program": "dft", "known_error": "On compounds other than oxides and halides in our tests, it missed measured formation enthalpies by 0.06 eV per atom and volumes by 1.6% on average. Its competing phases and elements may have used any of our builds. Put on one zero, their energies agreed within 0.13 meV per atom in nine of ten, but about one magnetic run in fifty ended in another state."}, "notes": ["A learned potential took the relaxation's first steps, and DFT finished it. No distortion of lower symmetry was looked for, except any that an order of spins or orbitals brings, so the crystal may be unstable against one.", "The hull is built from a list of measured and predicted phases of these elements, in the same method. Most of those were relaxed by a learned potential and then loosely by DFT, which in a few left the potential's cell as it was.", "In our tests the cohesive energies of 22 transition metals missed by 0.4 eV per atom on average, and a compound carries its elements' errors in proportion.", "The states at the Fermi level are averaged over about 0.1 eV.", "Our list of phases has no other structure of this formula, so none was compared.", "r²SCAN puts Eu's filled 4f levels too high, which narrows the gap of a compound of divalent Eu or closes it, and its volume can be 5% too small.", "r²SCAN can choose the wrong magnetic order in a metal."], "caution": "Some of these results are doubtful; see the notes after them.", "values": {"formation_energy_eV_per_atom": -0.802, "energy_above_hull_meV_per_atom": 18, "cohesive_energy_eV_per_atom": 3.87, "band_gap_eV": 0.0, "states_at_fermi_level_per_eV_per_atom": 0.65, "unenhanced_sommerfeld_coefficient_mJ_per_K2_per_mol_of_atoms": 1.52, "density_g_per_cm3": 6.63, "volume_Å3_per_atom": 20.72, "magnetic_order": "ferromagnetic", "kind_of_order_is_decided_in_this_method": false, "net_moment_μB_per_formula_unit": 6.31, "dimensions_of_bonding": 3, "is_polar": false, "nearest_neighbours_Å": {"Cu–Se": 2.42, "Eu–Se": 2.97}, "neighbours": {"Eu": "6 Se at 2.97 Å and 6 Cu (3 at 3.46 and 3 at 3.47 Å) [EuSe₆ octahedron, angles 87 to 95°]", "Cu": "4 Se (1 at 2.42, 1 at 2.47 and 2 at 2.48 Å), 3 Cu (2 at 2.82 and 1 at 2.96 Å) and 2 Eu at 3.46 and 3.47 Å [CuSe₄ tetrahedron, angles 105 to 113°]", "Se": "4 Cu (1 at 2.42, 1 at 2.47 and 2 at 2.48 Å) and 2 Eu at 2.97 Å"}, "lowest_mixture_of_other_formulas": [{"formula": "Cu3Se2", "space_group": "P-42_1m", "share_of_atoms": 0.536, "formation_energy_eV_per_atom": -0.191, "structure_is_from": "the Materials Project"}, {"formula": "Eu2CuSe3", "space_group": "Pnma", "share_of_atoms": 0.429, "formation_energy_eV_per_atom": -1.676, "structure_is_by_analogy": true}, {"formula": "Cu", "share_of_atoms": 0.036}], "energy_above_that_mixture_meV_per_atom": 18}, "structure": {"cell": {"a": 6.969, "c": 20.691}, "sites": [["Eu", "6c", 0, 0, 0.1665], ["Cu", "18f", 0.0015, 0.3469, 0.6261], ["Se", "18f", 0.001, 0.3259, 0.4125]], "relaxed_in": "r²SCAN", "before_relaxation": {"source": "a guess, made by putting other elements into another crystal's structure, and relaxing or resizing it with learned potentials", "space_group": "R-3", "cell": {"a": 7.001, "c": 20.576}, "sites": [["Eu", "6c", 0, 0, 0.1665], ["Cu", "18f", 0.0025, 0.3428, 0.6251], ["Se", "18f", 0.0009, 0.3272, 0.4125]]}}, "notes_on_the_results": {"notes": ["Through its 6 Se, Eu shares edges with 3 Eu and 6 Cu, and corners with 12 Cu. Through its 4 Se, Cu shares edges with 2 Eu and 3 Cu, and corners with 4 Eu and 6 Cu (Cu–Se–Cu 107 to 115°).", "The formation energy is relative to distorted bcc Eu (antiferromagnetic in r²SCAN), fcc Cu and trigonal Se.", "The relaxed crystal is itself among the listed phases, one built by analogy with a form of TbCu₃Se₃.", "The magnetic order is undecided, since the lowest states are too close to rank with confidence."]}, "run_times": {"relaxation_and_ground_state": ["The learned potential PET-OMat, first guess at the structure, which DFT may not use (14 atoms): 8 s on 4 vCPUs (AMD EPYC).", "r²SCAN single point, 2 runs (14 atoms, spin-polarised): 17 s (50 k-points) and 17 s (81 k-points, light settings) on 4 vCPUs (Intel Xeon).", "r²SCAN single point, 18 runs (spin-polarised): from 16 s (14 atoms, 196 k-points, light settings) to 5.3 min (28 atoms, 200 k-points) on 16 vCPUs, summing to 21 min.", "r²SCAN relaxation (14 atoms, 162 k-points, spin-polarised, 5 steps): 13 s on 16 vCPUs (AMD EPYC).", "r²SCAN single point with band energies (14 atoms, 400 k-points, bands at 138 k-points, spin-polarised): 2.3 min on 16 vCPUs (Intel Xeon).", "Together these used 6.3 vCPU-hours."]}}